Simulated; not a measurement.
{"formula": "Ho5Ge3C", "space_group": "P6_3/mcm", "property": "plasma frequency and Fermi velocity", "method": {"name": "r²SCAN", "program": "Our DFT code and BoltzTraP2 26.3.1", "known_error": "In our tests on 28 metals, its plasma frequencies missed the measured ones by 13% in the median and were mostly too high, most of all in the magnets Fe and FeSn, at 1.7 and 2.6 times the measured."}, "notes": ["BoltzTraP2 interpolated the bands from 780 irreducible k-points. The sums over the Fermi surface are at 300 K, without spin–orbit coupling. The plasma frequency is Drude's, unscreened. All electrons are taken to have one mean free path λ, which isn't calculated. Correlations that make electrons heavier are left out.", "The remaining notes are on the crystal's structure and ground state.", "Ho is calculated as trivalent, with its 4f electrons held in the core, so their moment and levels are left out. Its PAW file is pslibrary's, regenerated with an added f projector that was set by agreement with VASP."], "structure": {"cell": {"a": 8.404, "c": 6.45}, "sites": [["Ho", "4d", "1/3", "2/3", 0], ["Ho", "6g", 0.2201, 0, 0.25], ["Ge", "6g", 0.5895, 0, 0.25], ["C", "2b", 0, 0, 0]], "relaxed_in": "r²SCAN", "starting_structure": "a calculated one from the Materials Project"}, "values": {"plasma_frequency_eV": 1.98, "rms_fermi_velocity_1e5_m_per_s": 2.15, "resistivity_times_mean_free_path_1e-16_ohm_m2": 30.0, "lowest_plasma_frequency_eV": 1.17, "highest_plasma_frequency_eV": 3.01, "resistivity_times_mean_free_path_along_best_axis_1e-16_ohm_m2": 14.3, "resistivity_times_mean_free_path_along_worst_axis_1e-16_ohm_m2": 66.5}, "ground_state": {"method": "r²SCAN", "program": "our DFT code", "energy_above_hull_meV_per_atom": 14, "magnetic_order_without_4f_moments": "none"}, "notes_on_the_results": {"notes": ["The plasma frequency is 1.17 eV in the ab plane and 3.01 along c, with a root mean square of 1.98. On their own k-mesh, these sums have 0.71 states per eV and atom at the Fermi level.", "The resistivity times λ is 66.5 × 10⁻¹⁶ Ω m² in the ab plane and 14.3 along c, with a harmonic mean of 30.0."]}, "run_times": {"this_property": ["Our DFT code, r²SCAN single point with band energies, 9 runs (18 atoms, 150 k-points): from 11 s (bands at 28 k-points) to 61 s (bands at 780 k-points) on 16 vCPUs (AMD EPYC), summing to 4.9 min.", "BoltzTraP2, band interpolation and Boltzmann transport, 5 runs (18 atoms): from 2 s (8 bands, 128 irreducible k-points) to 7 s (8 bands, 780 irreducible k-points) on 4 vCPUs (Intel Xeon), summing to 18 s.", "Together these used 80 vCPU-minutes."]}}